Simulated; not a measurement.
{"step": "the O vacancy + H₂ → 2 H on its cations", "site": "a vacancy of O", "place": "6.4 Å into the amorphous InGaZnO₄ from interface 2, amorphous InGaZnO₄ over amorphous SiO₂", "stack": "amorphous SiO₂ on amorphous InGaZnO₄ (model 2)", "series": ["the reactions of one O vacancy (at O65, a vacancy of O) in a stack of amorphous SiO₂ on amorphous InGaZnO₄ (model 2), by the reagent", "the step the O vacancy + H₂ → 2 H on its cations, at the O vacancy of amorphous InGaZnO₄ in a stack of amorphous SiO₂ on amorphous InGaZnO₄ (model 2), by its depth at interface 2, amorphous InGaZnO₄ over amorphous SiO₂"], "model": "The clean cell has 245 atoms and is 11.0 × 11.0 Å in the plane. It repeats 14 Å of amorphous InGaZnO₄ and 13 Å of amorphous SiO₂, with no vacuum. The periodic stack has 14 Å of amorphous InGaZnO₄ and 13 Å of amorphous SiO₂, with two abrupt interfaces and no hydrogen. Both glasses were melted and quenched together, with walls to keep their cations from mixing, on the learned potential NEP89, and then annealed on the learned potential PET-MAD, while a restraint kept the layers from polarising along the normal. This one was chosen from 8 that r²SCAN relaxed, by their energies, gaps, built-in fields and odd coordinations. r²SCAN aged it by keeping whichever of 280 local disturbances lowered it, and relaxed its atoms and its period at a fixed area. It is one model of many possible local structures.", "method": "Plane-wave PAW DFT in our DFT code, with waves that fade out about a cutoff of 510 eV and end at 561, the one k-point (¼, ¼, ¼) and 0.01 eV of Gaussian smearing. A model of springs sketched routes for this step, with its possible partners and the sides from which they meet. PET-MAD and another learned potential followed those, and proposed 4 routes. The meta-GGA r²SCAN took a single point at each one's top, and relaxed the ends of the lowest 3, with all atoms free in a fixed lattice. It ran a climbing-image nudged elastic band of five inner images on 3 of them, and the one with about the lowest top is given, with a preference for the named bonds and for low ends. The screened hybrid HSE06 then relaxed that route's ends and band again. The values in the double range-separated hybrid HISS are single points on HSE06's structures. The values in r²SCAN+rVV10 and the GGA RPBE are single points on r²SCAN's structures. The periodic images of each stage's fitted dipole are removed by this study's own model of layered dielectrics. Every functional's start, top and end were solved with a search for lower electronic states. This is one step at one site of one model, and another mechanism can be lower. The energies have no vibrations, tunnelling or temperature.", "known_errors": "Against 10 measured activation energies of H₂'s reaction with dangling bonds and of the H's loss, with zero-point terms, HSE06 was 0.35 eV off on average (16% of their size). That missed our marks, but beat predicting no change between like cases. The others' mean misses were: HISS 0.36 eV (17%), r²SCAN 0.39 eV (18%). At the Si and Ge of a channel, its barriers counted from H₂ in the gas were on average 0.33 eV too low (21%), and its energies to free an H atom 0.48 eV too high (18%). Some of the measured barriers count from H₂ dissolved in the oxide, which could move that first error by 0.1 eV (6%) either way. Those are all in Si, SiGe, SiC or SiO₂, and no other material's, passivant's or step's energy was checked. In 162 cases drawn at random, a wider search from another seed found a top over 0.1 eV lower in r²SCAN for 11, by up to 1.05 eV (65% of its barrier). In 124 cases, VASP's r²SCAN barrier on the same structures differed by 0.01 eV on average (0.9%). A site alone was relaxed once from the clean stack's structure, with no search for lower forms. ", "notes": ["In HSE06 the program warned that an end may lie above its minimum, which would make the barrier from it too low.", "In HSE06 the path passes a well of at least 0.57 eV, so it is more than one step, and only one of its tops was climbed.", "In HSE06 the path dips at least 0.46 eV under its start on that side of the top, so the barrier from that dip is higher.", "The two paths differ in whether Zn59–O131, Zn60–O105 and In37–O66 change, so some of the functionals' spread may come from that.", "HSE06's band came to another top than r²SCAN's, with an atom over 0.7 Å away. So their barriers differ by the route as well as by the functional, and the top's vibrations aren't those of HSE06's.", "In HSE06, HISS, r²SCAN, r²SCAN+rVV10 and RPBE the start has two electrons in the stack's own bands, or on atoms further from the site. Its energy then may depend on this thin cell, so no barrier or reaction energy uses it."], "conventions": "The reaction energy is the end's less the start's. Each is this route's own local minimum, with the reactants or the products side by side, and their lowest form can lie well under it. Atoms keep their numbers in the clean stack, but for added ones and the site's own H, which follow those, and z runs across the layers. Each near atom is given in one periodic image, so a bond may cross the cell's edge. An IAO charge is an atom's charge in our DFT code's intrinsic atomic orbitals.", "bonds_in_HSE06": {"broken": ["Ga10–O231", "Zn59–O131", "H246–H247"], "formed": ["Ga3–H246", "Ga10–O230", "Ga10–H247", "In38–H246", "Zn59–O109", "Zn60–H247"]}, "reverse_barrier_eV": {"HSE06": 1.07, "HISS": 1.17, "r²SCAN": 1.21, "r²SCAN+rVV10": 1.2, "RPBE": 1.08}, "eV over the neutral site alone and H₂ in the gas": {"top": {"HSE06": 1.58, "HISS": 1.44, "r²SCAN": 1.64, "r²SCAN+rVV10": 1.56, "RPBE": 2.2}, "end": {"HSE06": 0.51, "HISS": 0.28, "r²SCAN": 0.43, "r²SCAN+rVV10": 0.35, "RPBE": 1.12}}, "paths": {"HSE06": {"distance_along_it_angstrom": [0.0, 1.51, 3.25, 4.87, 6.25, 8.31, 10.45], "uncorrected_energy_eV": [0.0, 0.11, 0.05, -0.46, 0.28, -0.61, -0.79], "lengths_angstrom": {"Ga3–H246": [3.03, 2.46, 2.51, 2.55, 1.93, 1.71, 1.76], "Ga10–O230": [2.7, 2.68, 2.73, 2.74, 2.65, 1.97, 1.98], "Ga10–O231": [1.97, 1.95, 1.94, 1.95, 1.98, 2.96, 3.01], "Ga10–H246": [2.41, 2.55, 2.77, 2.84, 2.61, 2.7, 2.75], "Ga10–H247": [2.4, 2.35, 2.38, 2.57, 2.6, 1.74, 1.66], "In38–H246": [2.37, 2.53, 3.03, 2.95, 2.05, 1.86, 1.89], "Zn59–O109": [2.65, 2.56, 2.47, 2.04, 2.09, 2.13, 2.14], "Zn59–O131": [2.19, 2.24, 2.26, 2.66, 2.62, 2.57, 2.62], "Zn60–H247": [2.24, 2.17, 2.15, 2.13, 1.66, 1.77, 1.77], "H246–H247": [0.75, 0.75, 0.76, 0.76, 1.15, 2.09, 2.09]}}, "r²SCAN": {"distance_along_it_angstrom": [0.0, 1.03, 2.24, 3.36, 4.26, 5.12, 5.95], "uncorrected_energy_eV": [0.0, 0.01, 0.13, 0.79, -0.09, -0.34, -0.42], "lengths_angstrom": {"Ga3–H246": [3.06, 2.68, 2.48, 1.92, 1.66, 1.69, 1.73], "Ga10–O230": [2.62, 2.61, 2.61, 2.57, 2.56, 2.32, 1.99], "Ga10–O231": [1.98, 1.98, 1.96, 2.0, 2.07, 2.21, 2.87], "Ga10–H246": [2.43, 2.41, 2.58, 2.51, 2.66, 2.72, 2.82], "Ga10–H247": [2.39, 2.49, 2.28, 2.26, 1.81, 1.66, 1.64], "In37–O66": [3.49, 3.47, 3.4, 3.1, 2.73, 2.42, 2.47], "In38–H246": [2.39, 2.47, 2.49, 2.09, 1.82, 1.88, 1.91], "Zn59–O109": [2.66, 2.66, 2.57, 2.13, 2.15, 2.17, 2.19], "Zn60–O105": [2.29, 2.28, 2.16, 2.4, 2.69, 2.98, 3.04], "Zn60–H247": [2.2, 2.59, 2.13, 1.69, 1.68, 1.73, 1.74], "H246–H247": [0.75, 0.75, 0.76, 1.03, 1.82, 1.99, 2.06]}}}, "hydrogen's_vibrations_in_r²SCAN": {"moving_atoms_with_all_others_held": ["H246", "H247"], "harmonic_modes_per_cm": {"start": [231, 368, 556, 633, 741, 4227], "top": ["745i", 457, 936, 1045, 1143, 1298], "end": [672, 774, 839, 1236, 1455, 1756], "H₂ in the gas": [4437]}, "zero_point_energy_to_add_eV": {"barrier": {"H": -0.116, "D": -0.082}, "top_over_H₂_in_the_gas": {"H": 0.03, "D": 0.02}, "reverse_barrier": {"H": -0.115, "D": -0.081}, "reaction_energy": {"H": -0.001, "D": -0.001}}}, "rates": {"about": "Estimates as (kT/h) exp(−barrier/kT), with any zero-point term above, and with no entropy or tunnelling. They are for atoms that already lie as at that end, so the supply of a reactant isn't in them. A barrier under 0.15 eV has none, nor has a path with no top between its ends, or an end that is held or that lies over a dip. The isotope ratio is from the harmonic partition functions of the modes above. An error of 0.1 eV is a factor of 18 at 125 °C, and of 6 at 400 °C.", "reverse at 125 °C": {"log10_per_second": {"HSE06": 0.8, "HISS": -0.4, "r²SCAN": -0.9, "r²SCAN+rVV10": -0.8, "RPBE": 0.7}, "rate_over_that_with_D_for_every_moving_H": 2.6}, "reverse at 400 °C": {"log10_per_second": {"HSE06": 6.0, "HISS": 5.2, "r²SCAN": 4.9, "r²SCAN+rVV10": 5.0, "RPBE": 5.9}, "rate_over_that_with_D_for_every_moving_H": 1.8}}, "electrons_in_HSE06": {"gap of amorphous InGaZnO₄, eV": 2.62, "start": {"iao_charges": {"H246": 0.06, "H247": -0.01, "Ga10": 1.06, "Ga3": 1.01, "Zn60": 1.47, "In38": 1.14}}, "top": {"iao_charges": {"H246": -0.02, "H247": -0.35, "Ga10": 1.08, "Ga3": 0.82, "Zn60": 1.44, "In38": 0.97}, "localised orbitals over the valence edge of amorphous InGaZnO₄": [{"eV": 1.99, "spin": "both", "filling": 1.0, "largest_shares": {"H247": 0.23, "H246": 0.14, "In38": 0.08, "O109": 0.08}}]}, "end": {"iao_charges": {"H246": -0.24, "H247": -0.32, "Ga10": 0.94, "Ga3": 0.94, "Zn60": 1.5, "In38": 1.1}, "localised orbitals over the valence edge of amorphous InGaZnO₄": [{"eV": 0.46, "spin": "both", "filling": 1.0, "largest_shares": {"H247": 0.21, "H246": 0.13, "O66": 0.12, "O107": 0.06}}]}}, "ends_in_HSE06": {"start": [{"atom": "H246", "bonds_angstrom": {"H247": 0.749}}, {"atom": "H247", "bonds_angstrom": {"H246": 0.749}}, {"atom": "Ga10", "bonds_angstrom": {"O66": 1.828, "O178": 1.84, "O133": 1.849, "O231": 1.967}, "bond_angles_degrees": [91.7, 97.0, 107.9, 108.9, 112.4, 131.4]}, {"atom": "Ga3", "bonds_angstrom": {"O133": 1.799, "O109": 1.813, "O80": 1.861, "O127": 1.866}, "bond_angles_degrees": [85.0, 102.2, 105.5, 111.5, 115.4, 126.7]}, {"atom": "Zn60", "bonds_angstrom": {"O107": 1.87, "O238": 1.938, "O96": 1.992}, "bond_angles_degrees": [99.4, 101.5, 157.7]}, {"atom": "In38", "bonds_angstrom": {"O71": 2.064, "O85": 2.079, "O109": 2.142, "O96": 2.166, "O84": 2.236}}], "end": [{"atom": "H246", "bonds_angstrom": {"Ga3": 1.762, "In38": 1.887}, "bond_angles_degrees": [109.1]}, {"atom": "H247", "bonds_angstrom": {"Ga10": 1.657, "Zn60": 1.775}, "bond_angles_degrees": [142.5]}, {"atom": "Ga10", "bonds_angstrom": {"H247": 1.657, "O66": 1.9, "O178": 1.921, "O133": 1.959, "O230": 1.98}}, {"atom": "Ga3", "bonds_angstrom": {"H246": 1.762, "O133": 1.839, "O109": 1.886, "O127": 1.917, "O80": 1.964}}, {"atom": "Zn60", "bonds_angstrom": {"H247": 1.775, "O107": 1.938, "O238": 1.955, "O96": 2.032}, "bond_angles_degrees": [84.4, 93.1, 95.0, 125.5, 127.3, 129.4]}, {"atom": "In38", "bonds_angstrom": {"H246": 1.887, "O71": 2.09, "O85": 2.1, "O84": 2.158, "O96": 2.226, "O109": 2.324}}]}, "near_atoms_in_HSE06_angstrom": {"start": {"H247": [0.81, -0.08, -1.13], "H246": [1.26, 0.17, -1.67], "Zn60": [0.16, -1.33, 0.61], "O66": [-1.4, 0.22, -1.48], "Ga10": [-0.52, 1.78, -1.85], "O96": [2.1, -1.07, 1.01], "O107": [-0.57, -0.39, 2.05], "Ga3": [1.89, 2.35, 0.35], "O127": [1.3, 1.71, 1.99], "O238": [0.23, -2.6, -0.85], "In38": [3.32, -0.36, -0.63], "O133": [0.59, 2.83, -0.81], "O89": [-3.16, 0.67, 0.84], "Ga19": [-0.27, 1.22, 2.87], "Ga13": [-3.22, 0.16, -0.93], "O105": [-1.41, -2.8, 1.47], "Zn49": [-1.16, -1.01, -3.11], "O230": [-2.05, 3.21, -0.13], "O85": [2.69, -2.18, -1.43], "Zn57": [1.95, -3.25, 0.09], "O231": [0.67, 1.62, -3.4], "In27": [-1.7, -3.37, -0.64], "O70": [0.65, -1.4, -3.7], "O84": [3.08, 0.54, -2.66], "Zn55": [-0.44, 4.21, 0.38], "O109": [3.53, 1.7, -0.08], "O178": [-1.66, 2.9, -2.77], "O80": [2.31, 3.9, 1.29], "Ga12": [2.82, 2.7, 2.8], "Ga2": [2.43, 2.51, -3.21], "O71": [5.07, -0.48, 0.46], "In39": [1.91, -0.01, -4.56], "Ga16": [-2.3, 4.33, -1.67], "Zn59": [5.3, 0.97, 1.76], "O131": [-4.92, 0.35, 3.71]}, "top, those over 0.1 Å from the start": {"H247": [0.0, 0.0, 0.0], "H246": [1.05, 0.4, -0.22], "Zn60": [0.1, -1.38, 0.92], "O66": [-1.51, 0.29, -1.74], "O96": [2.07, -1.4, 1.2], "O107": [-0.33, -0.64, 2.7], "Ga3": [1.9, 2.07, 0.22], "O238": [0.38, -2.83, -0.92], "In38": [2.95, -0.27, -0.61], "O133": [0.68, 2.88, -0.92], "O89": [-2.98, 0.53, 0.8], "Ga19": [-0.21, 1.15, 3.0], "O105": [-1.46, -2.72, 1.29], "O230": [-1.91, 3.14, -0.1], "Zn57": [2.05, -3.21, 0.12], "In27": [-1.54, -3.52, -0.68], "Zn55": [-0.26, 4.15, 0.42], "O109": [3.81, 1.97, 0.0], "O80": [2.2, 3.82, 1.11], "Ga12": [2.75, 2.8, 2.67], "O71": [4.81, -0.47, 0.38], "Ga16": [-2.22, 4.29, -1.62], "Zn59": [5.03, 1.14, 1.47], "O131": [-5.0, 0.34, 3.78]}, "end, those over 0.1 Å from the start": {"H247": [-0.43, 0.93, 0.04], "H246": [1.54, 0.77, -0.65], "Zn60": [0.23, -0.68, 0.36], "O66": [-1.85, 0.46, -1.88], "Ga10": [-0.89, 1.94, -1.19], "Ga3": [1.85, 2.29, 0.19], "O238": [0.11, -2.31, -0.72], "In38": [3.13, -0.23, -0.72], "O133": [0.63, 3.14, -0.89], "Ga13": [-3.42, 0.14, -0.95], "O105": [-1.62, -2.82, 1.53], "Zn49": [-1.18, -0.89, -3.2], "O85": [2.61, -2.12, -1.47], "Zn57": [1.8, -3.07, 0.15], "O231": [0.88, 1.62, -3.59], "In27": [-1.74, -3.22, -0.58], "O84": [3.18, 0.59, -2.71], "Zn55": [-0.29, 4.37, 0.4], "O109": [3.69, 1.9, 0.02], "O178": [-1.54, 3.01, -2.65], "O80": [2.23, 3.93, 1.2], "Ga12": [2.73, 2.75, 2.7], "Ga2": [2.53, 2.52, -3.32], "O71": [4.95, -0.44, 0.31], "Ga16": [-2.27, 4.47, -1.65], "Zn59": [4.99, 1.11, 1.52]}}, "other_routes_in_r²SCAN": ["It came to the given one's energies again.", "Its top lies 0.00 eV over the given one's."], "run_times": ["r²SCAN relaxation in our DFT code (245 atoms): 64 s on 16 vCPUs (AMD EPYC).", "r²SCAN single point with a search for lower states in our DFT code, 5 runs (244 to 246 atoms): 119 to 318 s each on 16 vCPUs (AMD EPYC, Intel Xeon).", "sketches of the reaction's routes from a model of springs: 5 s on 2 vCPUs (AMD EPYC).", "searches for saddles and their ends with a learned potential, and not DFT (246 atoms): 199 s on one shared H100.", "r²SCAN single point in our DFT code, 4 runs (246 atoms): 41 to 67 s each on 16 vCPUs (AMD EPYC, Intel Xeon).", "r²SCAN relaxation of a reaction's end in our DFT code, 9 runs (244 to 246 atoms): 117 to 381 s each on 16 vCPUs (AMD EPYC, Intel Xeon).", "search of the reaction's routes with the learned potential PET-MAD (246 atoms): 1,382 s on 16 vCPUs (AMD EPYC).", "r²SCAN elastic band in our DFT code, 3 runs (246 atoms): 1,501 to 2,325 s each on 16 vCPUs (Intel Xeon).", "HSE06 relaxation in our DFT code (245 atoms): 499 s on 16 vCPUs (AMD EPYC).", "HSE06 single point with a search for lower states in our DFT code, 5 runs (244 to 246 atoms): 32 to 36 s each on one H200.", "HSE06 relaxation of a reaction's end in our DFT code, 3 runs (244 to 246 atoms): 19 to 30 s each on one H200.", "HSE06 elastic band in our DFT code (246 atoms): 178 s on one H200.", "HISS single point with a search for lower states in our DFT code, 5 runs (244 to 246 atoms): 49 to 61 s each on one H200.", "RPBE single point with a search for lower states in our DFT code, 5 runs (244 to 246 atoms): 85 to 244 s each on 16 vCPUs (AMD EPYC, Intel Xeon).", "r²SCAN+rVV10 single point with a search for lower states in our DFT code, 5 runs (244 to 246 atoms): 113 to 237 s each on 16 vCPUs (AMD EPYC, Intel Xeon).", "r²SCAN displacements of hydrogen in our DFT code, 3 runs (246 atoms): 417 to 670 s each on 16 vCPUs (Intel Xeon)."]}